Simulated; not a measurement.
{"formula": "FeCoB", "space_group": "Pnma", "property": "magnetic ground state among collinear orders", "method": {"name": "r²SCAN", "program": "dft", "known_error": "On metals of V to Ni other than oxides and halides in our tests, it told rightly whether a magnet has a net moment or is an antiferromagnet in 82 of 96, made strong magnets' net moments 14% too large on average, and gave moments to 13 of 22 that have no magnetic order. Its competing phases and elements may have used one too. Put on one zero, their energies agreed within 0.13 meV per atom in nine of ten, but about one magnetic run in fifty ended in another state."}, "notes": ["The moments are spins alone, and a site's is that within a sphere whose radius is about 0.4 of its atom's shortest bond.", "Moments that are too large can reverse the polarisation's sign, as they do in iron.", "r²SCAN puts the magnetic metals Cr, Fe and Co too low in energy beside many of their compounds, so one that has been made can seem unstable, most of all where that element is among its competing phases.", "In our tests r²SCAN made most magnetic metals' net moments too large, a few by over half. A weak moment can be several times too large, and even a large one may not be real."], "caution": "Some of these results are doubtful; see the notes after them.", "values": {"magnetic_order": "ferromagnetic", "kind_of_order_is_decided_in_this_method": true, "net_moment_μB_per_formula_unit": 3.54, "magnetisation_T": 1.52, "site_moments_μB": {"Fe": 2.72, "Co": 1.07, "B": -0.14}, "spin_polarisation_at_fermi_level_percent": -36, "list_of_orders": [{"order": "parallel spins", "energy_meV_per_magnetic_atom": 0}, {"order": "spins opposed in half of the Co–Co pairs at 2.43 Å, half of the Co–Fe pairs at 2.46 Å, 1/3 at 2.50 Å and all at 2.54 Å (0.5 μB on Co)", "energy_meV_per_magnetic_atom": 132}, {"order": "spins opposed in none of the Co–Co pairs at 2.43 Å, all of the Co–Fe pairs at 2.46 Å, 1/3 at 2.50 Å and none at 2.54 Å (0.3 μB on Co)", "energy_meV_per_magnetic_atom": 133}, {"order": "spins opposed in all of the Co–Co pairs at 2.43 Å, none of the Co–Fe pairs at 2.46 Å, 1/3 at 2.50 Å and all at 2.54 Å (0.8 μB on Co)", "energy_meV_per_magnetic_atom": 139}]}, "structure": {"cell": {"a": 5.367, "b": 3.189, "c": 6.348}, "sites": [["Fe", "4c", 0.0248, 0.25, 0.1771], ["Co", "4c", 0.1551, 0.25, 0.5614], ["B", "4c", 0.2748, 0.25, 0.8709]], "relaxed_in": "r²SCAN", "starting_structure": "a calculated one from the Open Quantum Materials Database"}, "ground_state": {"method": "r²SCAN", "program": "dft", "energy_above_hull_meV_per_atom": 61}, "notes_on_the_results": {"notes": ["By their coarse meshes of k-points, the list's energies can be several meV off.", "The polarisation is averaged over about 0.1 eV, and is negative since it favours the minority spin.", "Another structure of this formula, one from the Materials Project in space group Fmmm, lies 15 meV per atom below the crystal.", "This is the lowest state found from 17 collinear starts. The list's distances and energies, per Fe or Co atom, are from rougher runs with fewer k-points, on the structure relaxed from parallel spins. With the two compared states relaxed and with the full k-points, the best other state lies 115 meV per Fe or Co atom higher. The list leaves out further states, from +136 up."]}}